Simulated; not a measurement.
{"formula": "Li3Sb", "space_group": "P6_3/mmc", "property": "relaxed structure and formation energy", "method": {"name": "r²SCAN", "program": "dft", "known_error": "On compounds other than oxides and halides in our tests, it missed measured formation enthalpies by 0.06 eV per atom and volumes by 1.6% on average. Its competing phases and elements may have used one too. Put on one zero, their energies agreed within 0.13 meV per atom in nine of ten, but about one magnetic run in fifty ended in another state."}, "notes": ["A learned potential took the relaxation's first steps, and DFT finished it. No distortion of lower symmetry was looked for, except any that an order of spins or orbitals brings, so the crystal may be unstable against one.", "The values with spin–orbit coupling rest on a further run, with no atom moved. All the others leave it out.", "The hull is built from a list of measured and predicted phases of these elements, in the same method. Most of those were relaxed by a learned potential and then loosely by DFT, which in a few left the potential's cell as it was.", "A label such as Li1 counts that element's sites, in the structure's order.", "The formation energy is relative to bcc Li and rhombohedral Sb.", "With spin–orbit coupling a gap in r²SCAN is usually too narrow, so it needn't be nearer the real one than the gap without."], "caution": "Some of these results are doubtful; see the notes after them.", "structure": {"cell": {"a": 4.679, "c": 8.329}, "sites": [["Li", "2b", 0, 0, 0.25], ["Li", "4f", "1/3", "2/3", 0.5877], ["Sb", "2c", "1/3", "2/3", 0.25]], "relaxed_in": "r²SCAN", "before_relaxation": {"source": "a measured one from the Crystallography Open Database", "space_group": "P6_3/mmc", "cell": {"a": 4.701, "c": 8.309}, "sites": [["Li", "2b", 0, 0, 0.25], ["Li", "4f", "1/3", "2/3", 0.583], ["Sb", "2c", "1/3", "2/3", 0.25]]}}, "values": {"formation_energy_eV_per_atom": -0.742, "energy_above_hull_meV_per_atom": 0, "cohesive_energy_eV_per_atom": 2.56, "band_gap_eV": 0.86, "gap_is_direct": false, "least_direct_gap_eV": 2.33, "density_g_per_cm3": 3.0, "volume_Å3_per_atom": 19.74, "magnetic_order": "none", "formation_energy_with_spin_orbit_eV_per_atom": -0.742, "band_gap_with_spin_orbit_eV": 0.66, "least_direct_gap_with_spin_orbit_eV": 2.19, "dimensions_of_bonding": 3, "is_polar": false, "nearest_neighbours_Å": {"Li–Li": 2.7, "Li–Sb": 2.7}, "neighbours": {"Li1": "3 Sb at 2.70 Å and 6 Li at 3.02 Å", "Li2": "7 Li (1 at 2.70, 3 at 3.02 and 3 at 3.07 Å) and 4 Sb (1 at 2.81 and 3 at 3.02 Å)", "Sb": "11 Li (3 at 2.70, 2 at 2.81 and 6 at 3.02 Å)"}, "lowest_mixture_of_other_formulas": [{"formula": "Li27Sb10", "space_group": "C2/m", "share_of_atoms": 0.712, "formation_energy_eV_per_atom": -0.701, "structure_is_from": "the Materials Project"}, {"formula": "Li4Sb", "space_group": "C2/m", "share_of_atoms": 0.288, "formation_energy_eV_per_atom": -0.554, "structure_is_from": "OQMD"}], "energy_above_that_mixture_meV_per_atom": -84}, "measured": ["Measured at an unlisted temperature: a = 4.701 Å and c = 8.309 Å (Zeitschrift für Physikalische Chemie, Abteilung B: Chemie der Elementarprozesse, Aufbau der Materie 37, 323, 1937; COD 1010289). Cells that old were often given in kX units, and so may be 0.2% too short. The relaxed volume is 0.7% smaller. In the measured cell, the relaxed fractional coordinates put every atom within 0.04 Å of its measured place.", "Measured: band gap 1.0 eV (α, Na3As type, thermal gap, approximate).", "Measured: band gap 1.0 eV (hexagonal, n-type photocathode).", "Measured: density 2.98 g/cm³ (α, from unit cell).", "Measured: density 2.96 g/cm³ (hexagonal, calculated from crystal structure).", "Measured on Li3Sb (Fm-3m): smallest direct gap 3.1 eV (film, optical).", "Measured: volume 19.88 Å³/atom (diffraction)."], "notes_on_the_results": {"notes": ["Another structure of this formula, a measured one (COD 1011380) in space group Fm-3m, lies 10 meV per atom above the crystal.", "The relaxed crystal is itself among the listed phases, one from the Materials Project, and the Materials Project or the COD lists a sample in its space group.", "No moments survive from a start with parallel spins.", "The band gap is indirect, from Γ to K. The least direct gap lies at a point near k = (0.3, 0.29, 0). Here k is in the reciprocal axes of the conventional cell.", "Without spin–orbit coupling, a narrow gap in r²SCAN of a compound of Sb, Te, Hg or Tl can be too wide as well as too narrow."]}, "run_times": {"relaxation_and_ground_state": ["r²SCAN single point, 3 runs (8 atoms): from 4 s (81 k-points) to 6 s (320 k-points) on 4 vCPUs (AMD EPYC), summing to 16 s.", "r²SCAN relaxation (8 atoms, 75 k-points, 5 steps): 7 s on 4 vCPUs (AMD EPYC).", "r²SCAN single point with band energies, 3 runs (8 atoms, 196 k-points): from 6 s (bands at 20 k-points) to 8 s (bands at 91 k-points) on 4 vCPUs (AMD EPYC), summing to 21 s.", "r²SCAN+SOC single point with band energies (8 atoms, 81 k-points, bands at 12 k-points): 6 s on 4 vCPUs (AMD EPYC).", "r²SCAN+SOC single point with band energies (8 atoms, 81 k-points, with a search for the band edges over many further k-points): 5 s on 16 vCPUs (AMD EPYC).", "Together these used 4.7 vCPU-minutes."]}}